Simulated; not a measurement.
{"formula": "C9H11NOS", "space_group": "P-1", "property": "refractive index and optical absorption", "method": {"name": "r²SCAN+rVV10 by independent particles, moved to HSE06's gap, without excitons, local fields, phonons or spin–orbit coupling", "program": "dft", "known_error": "In our tests on three crystals of molecules or rare-gas atoms the refractive index was 6 to 9% too high, partly because their relaxed cells are denser than the measured ones."}, "notes": ["Local fields, which are strong in a molecule or a molecular ion, would lower the index most along its bonds, and can halve the birefringence, though they hardly changed a carbonate's.", "The onsets rest on HSE06's gap, which is too narrow in such crystals, and leave out excitons, which lower a real edge and so take back much of that error, or reverse it. In our two tests, that gap lay 0.3 and 0.4 eV above the measured edge of absorption.", "Coordinates of k are in the reciprocal axes of the conventional cell.", "The remaining notes are on the crystal's structure and ground state.", "In a crystal of molecules, the gap in r²SCAN+rVV10 was typically 35 to 45% narrower than by G₀W₀ in our tests."], "caution": "Some of these results are doubtful; see the notes after them.", "structure": {"cell": {"a": 5.855, "b": 7.816, "c": 9.953, "alpha": 102.03, "beta": 93.68, "gamma": 104.3}, "sites": [["C", "2i", 0.0509, 0.3805, 0.1608], ["C", "2i", 0.0542, 0.1256, 0.2844], ["C", "2i", 0.077, 0.3244, 0.2989], ["C", "2i", 0.1223, 0.9764, 0.6629], ["C", "2i", 0.2234, 0.0372, 0.2162], ["C", "2i", 0.2695, 0.3962, 0.0842], ["C", "2i", 0.3445, 0.2218, 0.0398], ["C", "2i", 0.3967, 0.2357, 0.5817], ["C", "2i", 0.427, 0.1473, 0.1606], ["H", "2i", 0.0142, 0.5133, 0.1827], ["H", "2i", 0.0572, 0.6389, 0.6378], ["H", "2i", 0.1029, 0.7146, 0.9071], ["H", "2i", 0.1988, 0.1174, 0.9719], ["H", "2i", 0.2491, 0.4032, 0.3569], ["H", "2i", 0.2487, 0.9176, 0.6078], ["H", "2i", 0.2355, 0.4461, -0.0079], ["H", "2i", 0.4188, 0.5002, 0.1497], ["H", "2i", 0.4913, 0.2462, 0.9775], ["H", "2i", 0.5287, 0.2608, 0.2441], ["H", "2i", 0.4583, 0.9402, 0.8723], ["O", "2i", 0.1924, 0.872, 0.2032], ["N", "2i", 0.4464, 0.7337, 0.483], ["S", "2i", 0.1614, 0.2087, 0.675]], "relaxed_in": "r²SCAN+rVV10", "starting_structure": "a measured one from the Crystallography Open Database"}, "values": {"refractive_index_at_long_wavelengths": 1.76, "electronic_permittivity": 3.11, "refractive_index_at_589_nm": 1.81, "refractive_index_at_589_nm_by_polarisation": {"at 40° from c": 1.59, "at 27° from b": 1.73, "at 49° from a": 2.08}, "birefringence_at_long_wavelengths": 0.421, "birefringence_at_589_nm": 0.498, "abbe_number": 20, "onset_of_direct_absorption_at_1_per_μm_eV": 3.99, "onset_above_band_gap_eV": 0.05, "onset_of_direct_absorption_at_10_per_μm_eV": 3.99, "direct_absorption_at_589_nm_per_μm": 0, "efficiency_of_an_ideal_solar_cell_0.5_μm_thick_by_direct_absorption_percent": 0.0}, "ground_state": {"method": "r²SCAN+rVV10", "program": "dft", "energy_above_hull_meV_per_atom": 218, "magnetic_order": "none"}, "notes_on_the_results": {"notes": ["Every transition is moved up by 0.86 eV, which makes the least direct gap 3.99 eV, as in HSE06. The band gap in HSE06 is 3.94 eV, and without phonons nothing is absorbed between the two.", "The transition across r²SCAN+rVV10's least direct gap, at the zone-boundary point k = (0.5, −0.5, 0.5), is weak: its Kane energy 2|p|²/m is 0.87 eV, as a mean over polarisations. The first transition at that point whose mean Kane energy is 1 eV or more lies 0.43 eV higher. But absorption is strong just above that gap, so the transition across the least direct gap doesn't describe the edge.", "Some polarisation reaches 1 per μm at 3.99 eV, but from 4.79 to 5.20 eV none does, and only at 5.59 eV do they all. The first polarisation lies at 44° from c and the last at 37° from c, 81° apart. In between, the strongest absorption falls back to 0.00 per μm, at 4.89 eV.", "Up to 11 eV, the mean ε₂, smoothed by 0.1 eV, has peaks of 3.7 at 4.1 eV, 1.2 at 6.0 eV, 2.7 at 7.4 eV and 3.4 at 8.1 eV.", "A weaker band lies below the main absorption, and the onset at 1 per μm may be either's.", "The remaining notes are on the crystal's structure and ground state.", "Its volume ends 8% smaller than in the measured structure from which it began. The calculation leaves out thermal and zero-point expansion."]}, "run_times": {"this_property": ["HSE06 single point with band energies (46 atoms, 18 k-points, bands at 6 k-points): 34 s on 16 vCPUs (Intel Xeon).", "r²SCAN+rVV10 single point with independent-particle optics (46 atoms, 48 k-points, 24-point k-mesh for the optics, 171 bands, k·p interpolation between the k-points): 31 s on 16 vCPUs (Intel Xeon).", "r²SCAN+rVV10 single point with independent-particle optics (46 atoms, 48 k-points, 1 k-point for the optics, 64 empty bands): 32 s on 16 vCPUs (Intel Xeon).", "Together these used 26 vCPU-minutes."]}}